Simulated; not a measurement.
{"formula": "Y5Rh2In", "space_group": "I4/mcm", "property": "plasma frequency and Fermi velocity", "method": {"name": "r²SCAN", "program": "The DFT code and BoltzTraP2 26.3.1", "known_error": "In our tests on 28 metals, its plasma frequencies missed the measured ones by 13% in the median and were mostly too high, most of all in the magnets Fe and FeSn, at 1.7 and 2.6 times the measured."}, "notes": ["BoltzTraP2 interpolated the bands from 851 irreducible k-points. The sums over the Fermi surface are at 300 K, without spin–orbit coupling. The plasma frequency is Drude's, unscreened. All electrons are taken to have one mean free path λ, which isn't calculated. Correlations that make electrons heavier are left out.", "These are the figures of the magnetic order that is given, and can change much with that order."], "caution": "The crystal's structure or ground state is in some doubt; see the notes after the results.", "values": {"plasma_frequency_eV": 2.22, "rms_fermi_velocity_1e5_m_per_s": 2.44, "resistivity_times_mean_free_path_1e-16_ohm_m2": 26.7, "lowest_plasma_frequency_eV": 2.17, "highest_plasma_frequency_eV": 2.31, "resistivity_times_mean_free_path_along_best_axis_1e-16_ohm_m2": 24.0, "resistivity_times_mean_free_path_along_worst_axis_1e-16_ohm_m2": 28.3, "spin_polarisation_of_current_percent": -13}, "structure": {"cell": {"a": 7.763, "c": 13.592}, "sites": [["Y", "4c", 0, 0, 0], ["Y", "16l", 0.1592, 0.6592, 0.1349], ["Rh", "8h", 0.3602, 0.8602, 0], ["In", "4a", 0, 0, 0.25]], "relaxed_in": "r²SCAN", "starting_structure": "a calculated one from the Alexandria database"}, "ground_state": {"method": "r²SCAN", "program": "dft", "energy_above_hull_meV_per_atom": 17, "magnetic_order": "ferromagnetic", "kind_of_order_is_decided_in_this_method": false}, "notes_on_the_results": {"notes": ["The plasma frequency is 2.17 eV in the ab plane and 2.31 along c, with a root mean square of 2.22.", "The resistivity times λ is 28.3 × 10⁻¹⁶ Ω m² in the ab plane and 24.0 along c, with a harmonic mean of 26.7.", "The mean plasma frequency is 1.46 eV for the majority spin and 1.67 eV for the minority spin, which add in squares. In these sums the two spins have 0.41 and 0.40 states per eV and atom, with root-mean-square velocities of 2.27 and 2.61 × 10⁵ m/s. With one relaxation time, the current's spin polarisation is 13%, in favour of the minority spin.", "The remaining notes are on the crystal's structure and ground state.", "The magnetic order is undecided, since a rougher run with opposed spins, which are slight within the atomic spheres, ended near or below parallel spins and wasn't followed up. DFT often gives a metal weak moments that the real one lacks, so this one's may not be real."]}, "run_times": {"this_property": ["r²SCAN single point with band energies, 10 runs (16 atoms, 245 k-points, spin-polarised): from 29 s (bands at 27 k-points) to 2.2 min (bands at 320 k-points) on 16 vCPUs (AMD EPYC), summing to 14 min.", "BoltzTraP2, band interpolation and Boltzmann transport, 5 runs (16 atoms, 19 bands): from 3 s (27 irreducible k-points) to 10 s (851 irreducible k-points) on 4 vCPUs (AMD EPYC), summing to 27 s.", "Together these used 3.9 vCPU-hours."]}}